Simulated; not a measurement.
{"formula": "Cu2GaAlTe4", "space_group": "I-42m", "property": "surface energy and band edges", "of": {"face": "(1 0 3)", "terminations": ["half a plane of Cu, with Te at 0.35 Å and Ga at 0.83 Å beneath it as cut", "half a plane of Cu, with Te at 0.35 Å and Al at 0.83 Å beneath it as cut"]}, "method": {"name": "r²SCAN+rVV10 on a slab, with HSE06 for the band edges that are marked so", "program": "dft", "known_error": "In our tests on ten faces, ionisation energies were on average 0.4 eV off in HSE06 and 0.8 in r²SCAN, and up to 1.1 and 1.7 too low (MgO), and seven faces' affinities 0.3 and 0.4 eV off on average, and up to 0.9 and 1.2; the surface energy is untested."}, "notes": ["The cut leaves half of one plane on each side, and a face that ends in a whole plane can have very different values.", "The cut breaks 6.2 Cu–Te (2.55 Å), 1.5 Al–Te (2.64 Å) and 1.5 Ga–Te (2.65 Å) bonds per nm², for the two new faces together.", "The slab's two sides differ, so its energy and stress are their means, and any pair of numbers is in the order of the terminations.", "The slab is bare and stoichiometric. A learned potential (PET-OMat) chose its cut and starting positions, from which r²SCAN+rVV10 relaxed it, with its middle held. A reconstruction may have been missed.", "The remaining notes are on the crystal's structure and ground state.", "r²SCAN+rVV10 puts Cu's and Ag's filled d levels too high, so such a compound's gap is typically 0.6 to 1.1 eV too narrow, and can close.", "With spin–orbit coupling a gap in r²SCAN+rVV10 is usually too narrow, so it needn't be nearer the real one than the gap without."], "caution": "Some of these results are doubtful; see the notes after them.", "structure": {"cell": {"a": 5.981, "c": 12.055}, "sites": [["Cu", "4d", 0, 0.5, 0.25], ["Ga", "2a", 0, 0, 0], ["Al", "2b", 0, 0, 0.5], ["Te", "8i", 0.2496, 0.2496, 0.3683]], "relaxed_in": "r²SCAN+rVV10", "starting_structure": "a calculated one from the Alexandria database", "slab": {"atoms": 96, "thickness_A": 20.0, "surface_cell": {"a": 11.21, "b": 11.96, "gamma": 74.5}}}, "values": {"mean_surface_energy_J_per_m2": 0.57, "ionisation_energy_eV": [4.68, 4.73], "electron_affinity_eV": [4.16, 4.2], "ionisation_energy_hse06_eV": [5.06, 5.11], "electron_affinity_hse06_eV": [3.99, 4.04], "mean_tensile_surface_stress_averaged_over_directions_N_per_m": 0.2, "outer_atoms_move_out_from_slab_middle_A": [{"Cu": -0.95}, {"Cu": -0.97}]}, "ground_state": {"method": "r²SCAN+rVV10", "program": "dft", "energy_above_hull_meV_per_atom": 9, "magnetic_order": "none"}, "notes_on_the_results": {"notes": ["Relaxing moves Cu atoms by up to 1.2 Å, so the values are of a face that has rearranged, and may no longer end as it was cut.", "The values leave out spin–orbit coupling, which takes the crystal's gap from 0.52 to 0.36 eV, and can move both band edges.", "Another cut of this face, which the learned potential puts about as low or lower, wasn't calculated to the end or failed a check."]}, "run_times": {"this_property": ["The learned potential PET-OMat, first guess at the structure, which DFT may not use (8 atoms): 11 s on 4 vCPUs (Intel Xeon).", "The learned potential PET-OMat, screening and relaxations of candidate slabs, 4 runs (at most 128 atoms): from 49 s (1 face) to 6.0 min (13 faces) on 16 vCPUs (AMD EPYC), summing to 8.9 min.", "r²SCAN+rVV10 relaxation in a fixed cell, 12 runs (cell with vacuum): from 17 s (32 atoms, 16 k-points, 2 steps) to 6.0 min (64 atoms, 21 k-points, 6 steps) on 16 vCPUs, summing to 24 min.", "r²SCAN+rVV10 single point, 30 runs: from 11 s (8 atoms, 1,024 k-points) to 9.1 min (64 atoms, 50 k-points, cell with vacuum) on 16 vCPUs, summing to 57 min.", "r²SCAN+rVV10 single point, 5 runs: from 13 s (8 atoms, 128 k-points) to 37 s (8 atoms, 165 k-points) on 4 vCPUs (Intel Xeon), summing to 2.2 min.", "r²SCAN+rVV10 single point with band energies, 3 runs (cell with vacuum): from 45 s (32 atoms, 25 k-points, bands at 28 k-points) to 7.7 min (96 atoms, 9 k-points, bands at 14 k-points) on 16 vCPUs (Intel Xeon), summing to 13 min.", "r²SCAN+rVV10 single point with band energies, 2 runs (8 atoms, bands at 1 k-point): 7 s (75 k-points) and 17 s (5×5×5 k-mesh) on 4 vCPUs (Intel Xeon).", "HSE06 single point with band energies (8 atoms, 75 k-points, bands at 2 k-points): 35 s on 16 vCPUs (AMD EPYC).", "HSE06 single point, 5 runs (cell with vacuum): from 79 s (24 atoms, 9 k-points) to 16 min (48 atoms, 8 k-points) on 16 vCPUs (Intel Xeon), summing to 45 min.", "Together these used 39 vCPU-hours.", "These runs were for 7 cuts of its faces together."]}}